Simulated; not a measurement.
{"material": "amorphous SiO₂/largely crystalline HfO₂ with an oxide layer of 75% Ho and 25% Ba", "family": "dipole layers between amorphous silica and largely crystalline hafnia", "design": {"dopant": "Ba", "codopant": "Ho", "share": 75}, "added_cations_1e14_per_cm2": {"Ba": 1.81, "Ho": 5.44}, "method": "Learned potentials made this structure. NEP89 quenched the two films, and PET-MAD relaxed them, and then, with every mass set to 25 u, melted the middle of the stack at 5000 K, held it at 3200 K for 4.5 ps, cooled it to 1400 K in 9 ps and then to 100 K, and relaxed it. r²SCAN in our DFT code at 500 eV (PAW, Γ point, dipole correction) then relaxed it for up to 12 steps, towards 0.12 eV/Å. Atoms tagged 0 stayed where the potentials put them, and those tagged 2 moved as one body. The undoped stacks' and crystalline oxides' values were calculated beforehand in our DFT code, with the same PAW files. A threshold shift is the vacuum step of a blank, which is the same stack with a layer of HfO₂, less this stack's. The learned potential is poor for open 4f shells, so it melted Y in place of Ho, and only the DFT relaxation tells the two apart. There Ho is trivalent, with its 4f electrons held in the core, so their levels are left out of the gap.", "check_against_measurements": "This method missed its check: for six elements, differences between mean shifts were 0.32 V off, where 0.25 was allowed and predicting no change gives 0.44. That supports a large change's direction, and not its size. The other quantities are unchecked. No measured shift was compared for Ba. No measured shift was compared for Ho.", "limits": "There is no silicon channel, gate metal or fixed charge, and the layer was put at the interface by hand. The potentials have no explicit long-range electrostatics. PET-MAD's energies favour large dipoles more than r²SCAN's do, so it probably exaggerates differences between layers. The slab's free faces can set its gap. The melt's height is fixed by an assumed volume for each oxide, which the added thickness mostly repeats.", "note": "This is one small glass. Its step scatters from glass to glass by 0.6 to 1.2 V, depending on the layer, so only the mean of many is a prediction. A state's shares are as our DFT code divides it among the atoms, and another division would give other shares.", "caution": "Some of these results are doubtful; see the notes after them.", "zero_of_the_shifts": "The blank only adds HfO₂ to HfO₂, which should shift nothing, yet its vacuum step lies 0.26 ± 0.05 V from that of the stack with no layer, for an unknown cause. So the zero of these shifts is unsure by about that much, and those from the blank were mostly more negative than the measured ones.", "threshold_shift_of_all_cells_V": {"mean": -0.553, "standard_error": 0.078, "cells": 128, "mean_from_the_stack_with_no_layer": -0.289}, "r2SCAN": {"vacuum_step_hafnia_less_silica_eV": -1.462, "slab_gap_eV": 3.728, "highest_filled_state_shares": {"O": 0.96, "Si": 0.02, "Hf": 0.0, "Ho": 0.02, "Ba": 0.0}, "lowest_empty_state_shares": {"O": 0.39, "Si": 0.0, "Hf": 0.61, "Ho": 0.0, "Ba": 0.0}, "threshold_shift_V": -0.541, "largest_force_left_eV_per_angstrom": 0.11, "dopants": {"Ba": {"effective_coordination_number": 6.33, "oxygen_bond_angstrom": 2.799, "share_of_its_oxygens_on_Si": 0.87, "share_of_its_oxygens_on_Hf": 0.33}, "Ho": {"effective_coordination_number": 4.99, "oxygen_bond_angstrom": 2.214, "share_of_its_oxygens_on_Si": 0.77, "share_of_its_oxygens_on_Hf": 0.47}}, "Si_O_Si_bridges": 35, "oxygens_on_one_Si": 26, "O_O_bonds": 0}, "structure_from_the_learned_potentials": {"cell_angstrom": [10.5, 10.5, 30.0], "elements": "O O Si O Si Si Si O O O O Si O O O O O O O Si O Si O Si O Si Si O O Si O Si O O O O O Si O O Si O Si Si O O Si O O O O Si Si O O O Si O Si O O O O O O O O Si O Si Si O Hf O O Hf O Hf O O Hf O Hf O O O O O Hf Hf O O Hf O O O O Hf O O Hf O O O O O O O Hf Hf O O O O Hf O Hf O Hf Hf O O Hf Hf Hf O O Hf O O Hf O Hf O O O O Hf O Hf O O O O Ho O Ho O Ba O O Ho Ho O Ho Ho O Ba O O O O O", "tags": "0111000110110110100101010110110110111100010001011111101100011000100111012211111112222121122112112121121111221221212222211222112122222111221121211111111111111111111", "positions_angstrom": [[1.367, 3.552, 9.227], [4.491, 5.827, 12.53], [7.085, 4.562, 9.658], [10.184, 3.734, 13.983], [2.68, 0.043, 7.432], [1.785, 3.06, 7.731], [7.221, 2.867, 6.116], [3.302, 9.708, 19.158], [7.126, 8.828, 11.596], [1.906, 1.447, 7.664], [5.934, 0.639, 11.33], [5.533, 4.636, 12.393], [5.672, 4.278, 8.819], [8.919, 5.105, 16.556], [2.791, 1.078, 15.893], [3.459, 10.0, 8.778], [1.682, 1.852, 13.48], [0.466, 3.497, 6.806], [2.461, 7.602, 8.757], [7.366, 1.563, 17.052], [6.526, 1.433, 5.714], [9.831, 6.499, 16.55], [8.234, 2.994, 7.468], [7.117, 10.204, 10.74], [9.153, 5.465, 6.738], [1.524, 1.247, 16.895], [8.306, 8.584, 12.714], [6.089, 9.77, 6.948], [8.445, 0.628, 10.866], [1.873, 5.69, 15.328], [8.081, 5.749, 9.056], [0.592, 8.977, 11.186], [1.566, 3.794, 11.899], [5.876, 3.805, 6.328], [8.226, 0.204, 17.343], [1.442, 7.711, 11.677], [3.078, 10.092, 13.722], [0.51, 3.767, 10.625], [10.291, 7.312, 8.051], [7.688, 7.738, 7.526], [4.943, 3.433, 7.639], [8.318, 2.723, 12.404], [8.811, 6.591, 7.859], [9.366, 3.856, 6.586], [3.839, 0.305, 6.284], [3.907, 8.65, 10.873], [5.399, 0.698, 6.681], [4.952, 3.151, 12.082], [0.439, 2.32, 16.3], [8.356, 7.06, 13.194], [0.349, 6.222, 15.295], [1.218, 3.406, 13.45], [8.694, 2.202, 10.933], [5.242, 8.067, 8.738], [7.807, 3.137, 9.921], [6.568, 4.316, 13.639], [3.756, 8.474, 9.31], [8.5, 3.417, 5.196], [6.584, 8.789, 8.116], [5.027, 5.708, 17.232], [7.74, 1.925, 15.439], [1.533, 9.385, 7.135], [3.312, 3.668, 7.429], [7.314, 9.8, 9.165], [2.241, 5.4, 16.886], [0.505, 9.265, 9.528], [5.182, 1.82, 7.871], [1.547, 0.218, 13.406], [10.277, 2.317, 10.64], [3.9, 0.114, 15.114], [1.046, 8.33, 8.314], [1.343, 10.353, 11.822], [8.465, 9.619, 23.27], [4.967, 0.554, 24.797], [6.35, 3.936, 19.069], [8.516, 10.266, 19.343], [8.442, 9.25, 21.151], [9.298, 3.252, 15.852], [6.763, 6.494, 19.104], [2.864, 6.862, 14.832], [1.303, 0.097, 19.408], [10.212, 5.487, 22.988], [1.46, 4.368, 23.274], [3.215, 0.231, 22.985], [3.213, 5.478, 22.979], [8.439, 3.688, 20.943], [10.215, 0.236, 22.977], [4.902, 4.13, 21.185], [10.395, 2.877, 20.659], [6.714, 6.954, 24.37], [1.462, 0.553, 24.798], [0.515, 10.163, 14.435], [3.272, 8.142, 20.589], [1.46, 2.995, 24.748], [2.167, 1.729, 18.316], [0.004, 4.11, 19.093], [4.959, 2.996, 24.752], [6.807, 7.796, 20.631], [3.212, 2.952, 22.792], [4.936, 6.892, 20.829], [6.51, 2.831, 20.684], [8.461, 5.806, 24.804], [3.257, 4.226, 19.101], [1.493, 4.174, 21.154], [1.515, 9.333, 21.12], [1.612, 1.601, 20.828], [10.213, 8.21, 22.791], [6.713, 8.208, 22.787], [4.998, 5.517, 19.24], [10.214, 6.957, 24.376], [4.964, 5.805, 24.793], [7.1, 1.05, 20.028], [10.215, 2.96, 22.79], [8.677, 6.67, 20.644], [3.214, 6.951, 24.366], [3.214, 8.204, 22.783], [10.215, 1.703, 24.372], [6.715, 0.235, 22.98], [6.714, 1.701, 24.375], [3.134, 2.941, 20.668], [9.929, 1.174, 19.685], [8.465, 0.553, 24.798], [1.464, 9.618, 23.269], [3.214, 1.701, 24.376], [10.242, 7.848, 20.758], [4.682, 1.686, 20.34], [8.463, 8.248, 24.743], [1.569, 5.455, 18.951], [4.963, 8.246, 24.741], [8.466, 2.995, 24.745], [4.963, 4.363, 23.273], [6.714, 5.483, 22.982], [8.464, 4.37, 23.275], [4.997, 9.428, 21.086], [4.334, 9.339, 15.969], [0.012, 6.473, 18.037], [1.466, 8.247, 24.742], [4.965, 9.617, 23.269], [2.143, 4.315, 14.464], [5.222, 0.069, 19.308], [1.466, 5.806, 24.799], [6.698, 9.161, 19.096], [6.709, 2.956, 22.794], [3.297, 6.946, 18.87], [3.316, 7.598, 12.632], [6.668, 5.09, 11.163], [8.583, 5.06, 12.619], [10.225, 9.118, 19.23], [3.557, 1.353, 10.895], [8.245, 2.821, 17.637], [9.65, 8.911, 11.845], [8.366, 4.986, 18.891], [9.328, 9.736, 15.627], [0.788, 10.381, 17.322], [6.474, 1.88, 13.232], [3.843, 7.384, 16.762], [8.997, 7.812, 16.368], [4.323, 3.36, 16.435], [9.967, 4.923, 10.91], [5.004, 1.184, 14.675], [8.089, 9.686, 13.886], [5.853, 1.316, 17.575], [1.431, 6.795, 20.504]]}, "structure_after_r2SCAN": {"cell_angstrom": [10.5, 10.5, 30.0], "elements": "O O Si O Si Si Si O O O O Si O O O O O O O Si O Si O Si O Si Si O O Si O Si O O O O O Si O O Si O Si Si O O Si O O O O Si Si O O O Si O Si O O O O O O O O Si O Si Si O Hf O O Hf O Hf O O Hf O Hf O O O O O Hf Hf O O Hf O O O O Hf O O Hf O O O O O O O Hf Hf O O O O Hf O Hf O Hf Hf O O Hf Hf Hf O O Hf O O Hf O Hf O O O O Hf O Hf O O O O Ho O Ho O Ba O O Ho Ho O Ho Ho O Ba O O O O O", "tags": "0111000110110110100101010110110110111100010001011111101100011000100111012211111112222121122112112121121111221221212222211222112122222111221121211111111111111111111", "positions_angstrom": [[1.367, 3.552, 9.227], [4.484, 5.822, 12.441], [7.095, 4.553, 9.647], [10.232, 3.738, 13.905], [2.68, 0.043, 7.432], [1.785, 3.06, 7.731], [7.221, 2.867, 6.116], [3.456, 9.667, 19.04], [7.122, 8.813, 11.578], [1.906, 1.447, 7.664], [5.941, 0.637, 11.325], [5.533, 4.634, 12.351], [5.672, 4.278, 8.819], [9.023, 5.078, 16.48], [2.866, 1.08, 15.775], [3.459, 10.0, 8.778], [1.699, 1.838, 13.412], [0.466, 3.497, 6.806], [2.461, 7.602, 8.757], [7.476, 1.544, 16.949], [6.526, 1.433, 5.714], [9.93, 6.473, 16.463], [8.234, 2.994, 7.468], [7.118, 10.194, 10.738], [9.153, 5.465, 6.738], [1.62, 1.255, 16.8], [8.308, 8.54, 12.68], [6.089, 9.77, 6.948], [8.442, 0.621, 10.89], [1.968, 5.67, 15.235], [8.081, 5.749, 9.056], [0.598, 8.956, 11.171], [1.6, 3.793, 11.845], [5.876, 3.805, 6.328], [8.344, 0.19, 17.225], [1.476, 7.704, 11.66], [3.121, 10.096, 13.619], [0.511, 3.76, 10.608], [10.291, 7.312, 8.051], [7.688, 7.738, 7.526], [4.943, 3.433, 7.639], [8.332, 2.738, 12.38], [8.811, 6.591, 7.859], [9.366, 3.856, 6.586], [3.839, 0.305, 6.284], [3.92, 8.679, 10.867], [5.399, 0.698, 6.681], [4.967, 3.144, 12.038], [0.544, 2.336, 16.205], [8.326, 7.019, 13.161], [0.445, 6.192, 15.204], [1.259, 3.397, 13.386], [8.701, 2.196, 10.917], [5.242, 8.067, 8.738], [7.799, 3.114, 9.904], [6.545, 4.311, 13.614], [3.756, 8.474, 9.31], [8.5, 3.417, 5.196], [6.584, 8.789, 8.116], [5.184, 5.669, 17.086], [7.799, 1.94, 15.34], [1.533, 9.385, 7.135], [3.312, 3.668, 7.429], [7.314, 9.8, 9.165], [2.389, 5.389, 16.774], [0.505, 9.265, 9.528], [5.182, 1.82, 7.871], [1.579, 0.204, 13.348], [10.284, 2.307, 10.629], [3.956, 0.092, 15.009], [1.046, 8.33, 8.314], [1.329, 10.342, 11.777], [8.637, 9.528, 23.132], [5.139, 0.463, 24.66], [6.519, 3.894, 18.954], [8.675, 10.21, 19.209], [8.608, 9.176, 21.012], [9.38, 3.232, 15.769], [6.937, 6.439, 18.972], [2.956, 6.844, 14.742], [1.452, 0.05, 19.289], [10.384, 5.396, 22.851], [1.632, 4.277, 23.136], [3.387, 0.14, 22.848], [3.385, 5.387, 22.842], [8.602, 3.626, 20.804], [10.387, 0.145, 22.84], [5.06, 4.058, 21.052], [10.561, 2.818, 20.525], [6.887, 6.863, 24.233], [1.635, 0.462, 24.661], [0.582, 10.114, 14.387], [3.434, 8.086, 20.448], [1.632, 2.904, 24.61], [2.29, 1.714, 18.212], [0.163, 4.059, 18.968], [5.132, 2.905, 24.614], [6.967, 7.739, 20.492], [3.384, 2.861, 22.654], [5.095, 6.832, 20.686], [6.663, 2.764, 20.55], [8.634, 5.716, 24.667], [3.418, 4.189, 18.962], [1.666, 4.107, 21.017], [1.672, 9.262, 20.989], [1.774, 1.541, 20.708], [10.385, 8.118, 22.654], [6.886, 8.117, 22.65], [5.164, 5.468, 19.09], [10.386, 6.866, 24.239], [5.136, 5.714, 24.656], [7.257, 0.982, 19.906], [10.387, 2.869, 22.653], [8.844, 6.595, 20.516], [3.387, 6.86, 24.229], [3.386, 8.113, 22.645], [10.388, 1.612, 24.234], [6.888, 0.144, 22.843], [6.887, 1.61, 24.238], [3.297, 2.881, 20.521], [10.071, 1.117, 19.586], [8.637, 0.462, 24.66], [1.636, 9.527, 23.132], [3.386, 1.61, 24.238], [10.403, 7.785, 20.615], [4.845, 1.629, 20.207], [8.636, 8.157, 24.606], [1.718, 5.404, 18.826], [5.135, 8.155, 24.604], [8.638, 2.904, 24.608], [5.136, 4.272, 23.135], [6.887, 5.392, 22.844], [8.636, 4.279, 23.138], [5.171, 9.356, 20.952], [4.36, 9.305, 15.854], [0.149, 6.435, 17.931], [1.638, 8.156, 24.605], [5.137, 9.526, 23.132], [2.216, 4.283, 14.387], [5.378, 0.013, 19.178], [1.638, 5.715, 24.662], [6.857, 9.101, 18.958], [6.881, 2.865, 22.657], [3.458, 6.915, 18.728], [3.35, 7.606, 12.596], [6.697, 5.073, 11.157], [8.585, 5.03, 12.605], [10.382, 9.07, 19.104], [3.56, 1.333, 10.868], [8.378, 2.779, 17.552], [9.648, 8.844, 11.799], [8.518, 4.928, 18.808], [9.387, 9.7, 15.538], [0.882, 10.391, 17.222], [6.481, 1.9, 13.147], [3.984, 7.322, 16.636], [9.103, 7.788, 16.275], [4.473, 3.354, 16.238], [9.951, 4.899, 10.904], [5.078, 1.145, 14.58], [8.135, 9.649, 13.848], [5.965, 1.284, 17.467], [1.599, 6.74, 20.375]]}, "notes_on_the_results": {"known_limit": "Where our DFT code holds a lanthanide's 4f shell in the core, it uses pslibrary's PAW files with an added f projector. That projector was set by agreement with VASP, so a repeat in VASP isn't wholly independent. "}, "run_times": ["melt and quench of 2 cells with the learned potential PET-MAD, 64 runs (163 atoms): 2,783 to 5,676 s each on 4 vCPUs (AMD EPYC, Intel Xeon).", "r²SCAN relaxation in our DFT code, 128 runs (163 atoms): 131 to 1,271 s each on 16 vCPUs (AMD EPYC, Intel Xeon).", "HSE06 single point in our DFT code, 4 runs (163 atoms): 660 to 1,453 s each on 16 vCPUs (Intel Xeon)."]}